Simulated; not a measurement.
{"material": "amorphous Be₀.₉Zr₀.₁O₁.₁ on GaN", "family": "amorphous insulators on GaN and silicon carbide", "design": {"channel": "GaN", "host": "Be", "guest": "Zr", "share": 0.1, "nitrogen": 0}, "what": "one periodic stack of amorphous Be₀.₉Zr₀.₁O₁.₁ and GaN(0001), with two interfaces", "formula": "Be63Ga120Zr7H18N120O86", "method": "Quenched from the melt with the learned potential PET-MAD, and partly relaxed in r²SCAN with the channel's inner planes held. The barriers use this stack's line-up, HSE06 edges for the channel, and dielectric-dependent PBE0 edges for the vibrating glass. The channel is two mirrored halves, whose backs are capped with hydrogen and face each other across a gap.", "check_against_measurements": {"summary": "Barriers for holes were compared with 18 photoemission values from three groups, mostly of simple oxides on GaN. A change of insulator within one group's values was 0.63 eV off, against 1.03 eV for predicting no change, but among the metal oxides alone it was hardly better than predicting no change. Barriers for electrons failed the same check (1.6 eV off, no better than no change), and oxynitrides, the interface's own dipole and the other properties are unchecked.", "properties": {"barrier for holes": {"bar": "missed, with an error in a change of 0.63 eV, where 0.5 was allowed and predicting no change gives 1.03", "least_change_taken_as_resolved": "0.65 eV"}}, "failed": {"barrier for electrons": "an error in a change of 1.63 eV, against a bar of 0.50 and 1.60 for predicting no change"}}, "known_limit": "Against 12 measured cases on GaN and SiC, ten of this method's conduction edges were within about 0.8 eV, as often high as low. MgO's was about 3 eV too low, and that of an oxide of Al and Ti 1.5 eV too high. So a change in the barrier for electrons between insulators was no better than predicting none.", "caveats": ["By our own rule, a cell is partly crystallised if its cations' strongest Bragg peak is over half a perfect crystal's. Glassy ones have 0.15 to 0.4 of it, and some lie between.", "The hybrid's gaps of these glasses can miss those of real films by about 2 eV either way. Silica's is 9.9 eV against a measured 8.9 (Afanas'ev and Stesmans, 2000), and MgO's barriers on GaN are 2.3 eV for holes and 0.1 for electrons, against a measured 1.2 and 2.8 (Supardan and colleagues, 2019)."], "quench_ps": 14.4, "partly_crystallised": false, "strongest_bragg_peak_of_the_cations": 0.179, "barriers_ev": {"electrons": 2.61, "holes": 1.843}, "r2scan_gap_at_one_k_point_ev": 2.426, "largest_force_left_ev_angstrom": 0.108, "structure_from_learned_potential": {"lattice_angstrom": [[9.567, 5.524, 0.0], [-9.567, 5.524, 0.0], [0.0, 0.0, 44.831]], "sites_fractional": [["Ga", 0.0068, 0.5084, 0.6281], ["Ga", 0.1629, 0.834, 0.6253], ["Ga", 0.9997, 0.0017, 0.6237], ["Ga", 0.1703, 0.3445, 0.6256], ["Ga", 0.3383, 0.6729, 0.6259], ["Ga", 0.3369, 0.176, 0.6286], ["Ga", 0.502, 0.5086, 0.6231], ["Ga", 0.6663, 0.836, 0.6237], ["Ga", 0.5025, 0.0019, 0.6274], ["Ga", 0.6666, 0.3314, 0.6264], ["Ga", 0.8297, 0.6698, 0.625], ["Ga", 0.8351, 0.1681, 0.6236], ["N", 0.1701, 0.6721, 0.6114], ["N", 0.3341, 0.0058, 0.6146], ["N", 0.1701, 0.1735, 0.613], ["N", 0.3351, 0.5064, 0.6098], ["N", 0.5004, 0.8387, 0.6106], ["N", 0.5016, 0.3375, 0.6123], ["N", 0.668, 0.671, 0.609], ["N", 0.8345, 0.0012, 0.6101], ["N", 0.6664, 0.1668, 0.6109], ["N", 0.8354, 0.5017, 0.6136], ["N", 0.9979, 0.8346, 0.6103], ["N", 0.001, 0.3398, 0.6121], ["Ga", 0.1672, 0.667, 0.5681], ["Ga", 0.3341, 0.0011, 0.5691], ["Ga", 0.1681, 0.1683, 0.5685], ["Ga", 0.3335, 0.5013, 0.5672], ["Ga", 0.4996, 0.8339, 0.5677], ["Ga", 0.5002, 0.3335, 0.5683], ["Ga", 0.6671, 0.6673, 0.5668], ["Ga", 0.8332, 0.9997, 0.5671], ["Ga", 0.666, 0.1661, 0.5679], ["Ga", 0.834, 0.4999, 0.5689], ["Ga", 0.9994, 0.8331, 0.5673], ["Ga", 0.0004, 0.3349, 0.5682], ["N", 0.0, 0.5, 0.5536], ["N", 0.1667, 0.8333, 0.5536], ["N", 0.0, 0.0, 0.5536], ["N", 0.1667, 0.3333, 0.5536], ["N", 0.3333, 0.6667, 0.5536], ["N", 0.3333, 0.1667, 0.5536], ["N", 0.5, 0.5, 0.5536], ["N", 0.6667, 0.8333, 0.5536], ["N", 0.5, 0.0, 0.5536], ["N", 0.6667, 0.3333, 0.5536], ["N", 0.8333, 0.6667, 0.5536], ["N", 0.8333, 0.1667, 0.5536], ["Ga", 0.0, 0.5, 0.51], ["Ga", 0.1667, 0.8333, 0.51], ["Ga", 0.0, 0.0, 0.51], ["Ga", 0.1667, 0.3333, 0.51], ["Ga", 0.3333, 0.6667, 0.51], ["Ga", 0.3333, 0.1667, 0.51], ["Ga", 0.5, 0.5, 0.51], ["Ga", 0.6667, 0.8333, 0.51], ["Ga", 0.5, 0.0, 0.51], ["Ga", 0.6667, 0.3333, 0.51], ["Ga", 0.8333, 0.6667, 0.51], ["Ga", 0.8333, 0.1667, 0.51], ["N", 0.1667, 0.6667, 0.4957], ["N", 0.3333, 1.0, 0.4957], ["N", 0.1667, 0.1667, 0.4957], ["N", 0.3333, 0.5, 0.4957], ["N", 0.5, 0.8333, 0.4957], ["N", 0.5, 0.3333, 0.4957], ["N", 0.6667, 0.6667, 0.4957], ["N", 0.8333, 1.0, 0.4957], ["N", 0.6667, 0.1667, 0.4957], ["N", 0.8333, 0.5, 0.4957], ["N", 0.0, 0.8333, 0.4957], ["N", 1.0, 0.3333, 0.4957], ["Ga", 0.1667, 0.6667, 0.4521], ["Ga", 0.3333, 1.0, 0.4521], ["Ga", 0.1667, 0.1667, 0.4521], ["Ga", 0.3333, 0.5, 0.4521], ["Ga", 0.5, 0.8333, 0.4521], ["Ga", 0.5, 0.3333, 0.4521], ["Ga", 0.6667, 0.6667, 0.4521], ["Ga", 0.8333, 1.0, 0.4521], ["Ga", 0.6667, 0.1667, 0.4521], ["Ga", 0.8333, 0.5, 0.4521], ["Ga", 0.0, 0.8333, 0.4521], ["Ga", 1.0, 0.3333, 0.4521], ["N", 0.0, 0.5, 0.4378], ["N", 0.1667, 0.8333, 0.4378], ["N", 0.0, 0.0, 0.4378], ["N", 0.1667, 0.3333, 0.4378], ["N", 0.3333, 0.6667, 0.4378], ["N", 0.3333, 0.1667, 0.4378], ["N", 0.5, 0.5, 0.4378], ["N", 0.6667, 0.8333, 0.4378], ["N", 0.5, 0.0, 0.4378], ["N", 0.6667, 0.3333, 0.4378], ["N", 0.8333, 0.6667, 0.4378], ["N", 0.8333, 0.1667, 0.4378], ["Ga", 0.0, 0.5, 0.3941], ["Ga", 0.1667, 0.8333, 0.3941], ["Ga", 0.0, 0.0, 0.3941], ["Ga", 0.1667, 0.3333, 0.3941], ["Ga", 0.3333, 0.6667, 0.3941], ["Ga", 0.3333, 0.1667, 0.3941], ["Ga", 0.5, 0.5, 0.3941], ["Ga", 0.6667, 0.8333, 0.3941], ["Ga", 0.5, 0.0, 0.3941], ["Ga", 0.6667, 0.3333, 0.3941], ["Ga", 0.8333, 0.6667, 0.3941], ["Ga", 0.8333, 0.1667, 0.3941], ["N", 0.1667, 0.6667, 0.3798], ["N", 0.3333, 1.0, 0.3798], ["N", 0.1667, 0.1667, 0.3798], ["N", 0.3333, 0.5, 0.3798], ["N", 0.5, 0.8333, 0.3798], ["N", 0.5, 0.3333, 0.3798], ["N", 0.6667, 0.6667, 0.3798], ["N", 0.8333, 1.0, 0.3798], ["N", 0.6667, 0.1667, 0.3798], ["N", 0.8333, 0.5, 0.3798], ["N", 0.0, 0.8333, 0.3798], ["N", 1.0, 0.3333, 0.3798], ["H", 0.3333, 1.0, 0.3571], ["H", 0.1667, 0.1667, 0.3571], ["H", 0.3333, 0.5, 0.3571], ["H", 0.5, 0.8333, 0.3571], ["H", 0.6667, 0.6667, 0.3571], ["H", 0.6667, 0.1667, 0.3571], ["H", 0.8333, 0.5, 0.3571], ["H", 0.0, 0.8333, 0.3571], ["H", 1.0, 0.3333, 0.3571], ["Ga", 0.9956, 0.4955, 0.9982], ["Ga", 0.1699, 0.8293, 0.0006], ["Ga", 0.0049, 0.995, 0.0007], ["Ga", 0.1613, 0.3238, 0.0019], ["Ga", 0.3371, 0.6648, 0.0022], ["Ga", 0.3356, 0.1644, 0.0024], ["Ga", 0.4983, 0.4936, 0.0013], ["Ga", 0.6682, 0.8324, 0.9992], ["Ga", 0.4973, 0.9878, 0.9978], ["Ga", 0.6642, 0.3285, 0.0005], ["Ga", 0.8351, 0.6623, 0.9999], ["Ga", 0.8354, 0.1594, 0.9988], ["N", 0.1656, 0.6595, 0.0136], ["N", 0.3363, 0.9962, 0.0143], ["N", 0.167, 0.1624, 0.0156], ["N", 0.3294, 0.4929, 0.0147], ["N", 0.5026, 0.8294, 0.0157], ["N", 0.5007, 0.3299, 0.0162], ["N", 0.6668, 0.664, 0.0129], ["N", 0.8373, 0.9949, 0.0141], ["N", 0.6655, 0.1584, 0.0118], ["N", 0.8316, 0.4947, 0.0148], ["N", 0.0018, 0.8275, 0.0148], ["N", 0.9963, 0.3296, 0.0137], ["Ga", 0.1659, 0.6652, 0.0576], ["Ga", 0.3343, 0.9992, 0.0578], ["Ga", 0.1666, 0.166, 0.0586], ["Ga", 0.3329, 0.499, 0.0582], ["Ga", 0.5009, 0.8336, 0.0583], ["Ga", 0.5005, 0.3331, 0.0587], ["Ga", 0.6671, 0.6669, 0.0573], ["Ga", 0.8338, 0.9993, 0.0576], ["Ga", 0.6663, 0.1651, 0.0568], ["Ga", 0.8333, 0.4995, 0.0578], ["Ga", 0.0002, 0.8325, 0.058], ["Ga", 0.999, 0.3332, 0.0576], ["N", 0.0, 0.5, 0.0722], ["N", 0.1667, 0.8333, 0.0722], ["N", 0.0, 0.0, 0.0722], ["N", 0.1667, 0.3333, 0.0722], ["N", 0.3333, 0.6667, 0.0722], ["N", 0.3333, 0.1667, 0.0722], ["N", 0.5, 0.5, 0.0722], ["N", 0.6667, 0.8333, 0.0722], ["N", 0.5, 0.0, 0.0722], ["N", 0.6667, 0.3333, 0.0722], ["N", 0.8333, 0.6667, 0.0722], ["N", 0.8333, 0.1667, 0.0722], ["Ga", 0.0, 0.5, 0.1159], ["Ga", 0.1667, 0.8333, 0.1159], ["Ga", 0.0, 0.0, 0.1159], ["Ga", 0.1667, 0.3333, 0.1159], ["Ga", 0.3333, 0.6667, 0.1159], ["Ga", 0.3333, 0.1667, 0.1159], ["Ga", 0.5, 0.5, 0.1159], ["Ga", 0.6667, 0.8333, 0.1159], ["Ga", 0.5, 0.0, 0.1159], ["Ga", 0.6667, 0.3333, 0.1159], ["Ga", 0.8333, 0.6667, 0.1159], ["Ga", 0.8333, 0.1667, 0.1159], ["N", 0.1667, 0.6667, 0.1301], ["N", 0.3333, 1.0, 0.1301], ["N", 0.1667, 0.1667, 0.1301], ["N", 0.3333, 0.5, 0.1301], ["N", 0.5, 0.8333, 0.1301], ["N", 0.5, 0.3333, 0.1301], ["N", 0.6667, 0.6667, 0.1301], ["N", 0.8333, 1.0, 0.1301], ["N", 0.6667, 0.1667, 0.1301], ["N", 0.8333, 0.5, 0.1301], ["N", 0.0, 0.8333, 0.1301], ["N", 1.0, 0.3333, 0.1301], ["Ga", 0.1667, 0.6667, 0.1738], ["Ga", 0.3333, 1.0, 0.1738], ["Ga", 0.1667, 0.1667, 0.1738], ["Ga", 0.3333, 0.5, 0.1738], ["Ga", 0.5, 0.8333, 0.1738], ["Ga", 0.5, 0.3333, 0.1738], ["Ga", 0.6667, 0.6667, 0.1738], ["Ga", 0.8333, 1.0, 0.1738], ["Ga", 0.6667, 0.1667, 0.1738], ["Ga", 0.8333, 0.5, 0.1738], ["Ga", 0.0, 0.8333, 0.1738], ["Ga", 1.0, 0.3333, 0.1738], ["N", 0.0, 0.5, 0.1881], ["N", 0.1667, 0.8333, 0.1881], ["N", 0.0, 0.0, 0.1881], ["N", 0.1667, 0.3333, 0.1881], ["N", 0.3333, 0.6667, 0.1881], ["N", 0.3333, 0.1667, 0.1881], ["N", 0.5, 0.5, 0.1881], ["N", 0.6667, 0.8333, 0.1881], ["N", 0.5, 0.0, 0.1881], ["N", 0.6667, 0.3333, 0.1881], ["N", 0.8333, 0.6667, 0.1881], ["N", 0.8333, 0.1667, 0.1881], ["Ga", 0.0, 0.5, 0.2317], ["Ga", 0.1667, 0.8333, 0.2317], ["Ga", 0.0, 0.0, 0.2317], ["Ga", 0.1667, 0.3333, 0.2317], ["Ga", 0.3333, 0.6667, 0.2317], ["Ga", 0.3333, 0.1667, 0.2317], ["Ga", 0.5, 0.5, 0.2317], ["Ga", 0.6667, 0.8333, 0.2317], ["Ga", 0.5, 0.0, 0.2317], ["Ga", 0.6667, 0.3333, 0.2317], ["Ga", 0.8333, 0.6667, 0.2317], ["Ga", 0.8333, 0.1667, 0.2317], ["N", 0.1667, 0.6667, 0.246], ["N", 0.3333, 1.0, 0.246], ["N", 0.1667, 0.1667, 0.246], ["N", 0.3333, 0.5, 0.246], ["N", 0.5, 0.8333, 0.246], ["N", 0.5, 0.3333, 0.246], ["N", 0.6667, 0.6667, 0.246], ["N", 0.8333, 1.0, 0.246], ["N", 0.6667, 0.1667, 0.246], ["N", 0.8333, 0.5, 0.246], ["N", 0.0, 0.8333, 0.246], ["N", 1.0, 0.3333, 0.246], ["H", 0.3333, 1.0, 0.2688], ["H", 0.1667, 0.1667, 0.2688], ["H", 0.3333, 0.5, 0.2688], ["H", 0.5, 0.8333, 0.2688], ["H", 0.6667, 0.6667, 0.2688], ["H", 0.6667, 0.1667, 0.2688], ["H", 0.8333, 0.5, 0.2688], ["H", 0.0, 0.8333, 0.2688], ["H", 1.0, 0.3333, 0.2688], ["Be", 0.8097, 0.6674, 0.6976], ["O", 0.6906, 0.6835, 0.7133], ["O", 0.5067, 0.5389, 0.6637], ["Be", 0.8827, 0.0489, 0.6778], ["O", 0.5004, 0.748, 0.9097], ["O", 0.6726, 0.1819, 0.8207], ["O", 0.486, 0.543, 0.8032], ["Be", 0.9975, 0.7648, 0.7376], ["Be", 0.312, 0.562, 0.7432], ["Be", 0.7205, 0.444, 0.7644], ["O", 0.1624, 0.9931, 0.7086], ["Be", 0.2864, 0.338, 0.7517], ["O", 0.6505, 0.3575, 0.9603], ["Be", 0.0694, 0.9263, 0.6794], ["O", 0.6413, 0.8127, 0.6644], ["Be", 0.7532, 0.0003, 0.9417], ["O", 0.7396, 0.0032, 0.9067], ["Be", 0.4786, 0.4034, 0.7939], ["Be", 0.3999, 0.8185, 0.7876], ["O", 0.689, 0.7784, 0.7795], ["Be", 0.6526, 0.2978, 0.8084], ["Be", 0.0878, 0.4129, 0.7366], ["O", 0.322, 0.9713, 0.8584], ["Be", 0.5787, 0.5252, 0.7302], ["Be", 0.4167, 0.6208, 0.8883], ["Be", 0.3991, 0.5993, 0.8197], ["O", 0.8592, 0.1382, 0.9581], ["Be", 0.3285, 0.882, 0.9427], ["O", 0.7962, 0.4123, 0.793], ["O", 0.5327, 0.9893, 0.6685], ["O", 0.0535, 0.5556, 0.6688], ["O", 0.1921, 0.0346, 0.9149], ["O", 0.3732, 0.4683, 0.8998], ["Be", 0.3161, 0.9846, 0.8245], ["O", 0.0705, 0.4113, 0.8615], ["Be", 0.6473, 0.6786, 0.6747], ["Be", 0.6845, 0.15, 0.6762], ["O", 0.9986, 0.3079, 0.8079], ["Be", 0.8957, 0.1385, 0.7334], ["O", 0.1476, 0.4964, 0.9181], ["Zr", 0.8604, 0.5884, 0.8797], ["Be", 0.8724, 0.8395, 0.8706], ["Be", 0.64, 0.31, 0.9173], ["O", 0.5939, 0.1609, 0.9029], ["O", 0.5536, 0.3514, 0.8148], ["O", 0.8219, 0.1405, 0.6641], ["O", 0.2366, 0.2499, 0.7205], ["Be", 0.1322, 0.3574, 0.8336], ["Be", 0.2951, 0.1443, 0.7843], ["O", 0.4625, 0.456, 0.9609], ["Be", 0.2574, 0.1519, 0.6999], ["Be", 0.8119, 0.4916, 0.9483], ["Be", 0.1014, 0.0023, 0.7403], ["O", 0.4585, 0.6383, 0.8551], ["Be", 0.2592, 0.9409, 0.7333], ["O", 0.5384, 0.8485, 0.7128], ["O", 0.2275, 0.5161, 0.8182], ["O", 0.6361, 0.2742, 0.6661], ["Be", 0.4689, 0.4006, 0.8892], ["O", 0.4945, 0.3147, 0.9154], ["Zr", 0.3529, 0.4289, 0.6936], ["Be", 0.8867, 0.1099, 0.8862], ["Be", 0.2997, 0.217, 0.8392], ["O", 0.1868, 0.8274, 0.9593], ["Be", 0.4428, 0.8486, 0.7399], ["Zr", 0.309, 0.4823, 0.9403], ["Be", 0.5048, 0.8021, 0.945], ["O", 0.1418, 0.7835, 0.7477], ["Be", 0.0774, 0.3764, 0.8947], ["Be", 0.4441, 0.7824, 0.8481], ["Be", 0.1264, 0.4371, 0.7891], ["O", 0.3721, 0.6636, 0.9613], ["O", 0.9924, 0.0006, 0.6654], ["Zr", 0.8736, 0.3451, 0.8368], ["O", 0.8383, 0.0577, 0.7621], ["O", 0.0025, 0.2261, 0.9069], ["O", 0.9601, 0.8759, 0.7508], ["O", 0.6363, 0.5173, 0.7635], ["O", 0.7789, 0.4511, 0.9141], ["O", 0.1442, 0.3088, 0.9596], ["O", 0.7088, 0.8036, 0.8649], ["Be", 0.1994, 0.092, 0.9464], ["O", 0.4303, 0.528, 0.7342], ["Be", 0.0003, 0.2258, 0.9415], ["O", 0.6715, 0.1474, 0.7111], ["O", 0.3115, 0.887, 0.7984], ["O", 0.5305, 0.398, 0.7078], ["O", 0.3558, 0.2159, 0.6716], ["O", 0.3227, 0.7033, 0.7574], ["O", 0.6615, 0.862, 0.9587], ["Be", 0.5295, 0.3022, 0.6838], ["O", 0.414, 0.2707, 0.8642], ["O", 0.8619, 0.6604, 0.959], ["O", 0.8609, 0.0193, 0.7109], ["Be", 0.1671, 0.662, 0.7554], ["O", 0.0401, 0.8046, 0.7991], ["O", 0.106, 0.8208, 0.665], ["O", 0.8011, 0.1659, 0.8646], ["O", 0.1707, 0.2388, 0.8389], ["O", 0.1956, 0.4019, 0.6648], ["O", 0.2233, 0.022, 0.7616], ["O", 0.7363, 0.9825, 0.8173], ["O", 0.93, 0.0147, 0.8613], ["Be", 0.6736, 0.0618, 0.8383], ["O", 0.469, 0.93, 0.9581], ["Be", 0.7849, 0.9326, 0.8444], ["Zr", 0.0196, 0.8181, 0.9333], ["O", 0.792, 0.4046, 0.7403], ["Be", 0.1583, 0.5804, 0.8465], ["Be", 0.8966, 0.4291, 0.7663], ["Be", 0.6647, 0.0835, 0.8884], ["Be", 0.7914, 0.2807, 0.7245], ["Be", 0.3004, 0.8417, 0.8774], ["O", 0.1965, 0.4064, 0.761], ["Zr", 0.3827, 0.1009, 0.8951], ["Be", 0.6127, 0.858, 0.7952], ["O", 0.2888, 0.1043, 0.8168], ["Be", 0.6015, 0.6465, 0.8591], ["O", 0.5684, 0.9387, 0.8634], ["O", 0.4645, 0.7706, 0.813], ["O", 0.2854, 0.715, 0.8609], ["Be", 0.9763, 0.8928, 0.7871], ["O", 0.3449, 0.1806, 0.9613], ["Be", 0.87, 0.0575, 0.7946], ["Zr", 0.7077, 0.8712, 0.7381], ["O", 0.7841, 0.6679, 0.6645], ["O", 0.5554, 0.9034, 0.7668], ["Be", 0.0524, 0.553, 0.9292], ["Be", 0.0368, 0.6776, 0.6817], ["O", 0.3325, 0.898, 0.9091], ["O", 0.3571, 0.2939, 0.7748], ["O", 0.9579, 0.4869, 0.9576], ["O", 0.9396, 0.2912, 0.7288], ["Be", 0.507, 0.8201, 0.6774], ["O", 0.7418, 0.4042, 0.8553], ["O", 0.8828, 0.7798, 0.9012], ["Be", 0.625, 0.862, 0.8892], ["O", 0.898, 0.7431, 0.8477], ["Be", 0.1951, 0.5502, 0.6791], ["O", 0.0329, 0.6604, 0.9093], ["Be", 0.9902, 0.7128, 0.827], ["Be", 0.1809, 0.8693, 0.781], ["Be", 0.611, 0.6218, 0.7828], ["O", 0.9462, 0.6837, 0.7087], ["Be", 0.5883, 0.3894, 0.849], ["O", 0.9817, 0.0171, 0.8044], ["Be", 0.5295, 0.0077, 0.7063], ["O", 0.2089, 0.5177, 0.7136], ["Be", 0.4871, 0.3299, 0.9505], ["O", 0.3479, 0.6887, 0.6672], ["O", 0.6126, 0.5218, 0.8702], ["Be", 0.0414, 0.0913, 0.8351], ["O", 0.3962, 0.9539, 0.7258], ["O", 0.0495, 0.9939, 0.9607], ["O", 0.0088, 0.5869, 0.841], ["O", 0.0567, 0.5139, 0.7655]]}, "structure_after_r2scan": {"lattice_angstrom": [[9.567, 5.524, 0.0], [-9.567, 5.524, 0.0], [0.0, 0.0, 44.831]], "sites_fractional": [["Ga", 0.0063, 0.5095, 0.6281], ["Ga", 0.1623, 0.8351, 0.6255], ["Ga", 0.9989, 0.0026, 0.624], ["Ga", 0.1698, 0.3454, 0.6258], ["Ga", 0.3376, 0.6737, 0.6262], ["Ga", 0.3363, 0.177, 0.6287], ["Ga", 0.5014, 0.5097, 0.6232], ["Ga", 0.6655, 0.837, 0.6239], ["Ga", 0.5017, 0.0028, 0.6275], ["Ga", 0.6662, 0.3327, 0.6264], ["Ga", 0.8288, 0.6708, 0.625], ["Ga", 0.8344, 0.1692, 0.6239], ["N", 0.1698, 0.6733, 0.6115], ["N", 0.3336, 0.0068, 0.6146], ["N", 0.1695, 0.1744, 0.6131], ["N", 0.3346, 0.5075, 0.6099], ["N", 0.4998, 0.8396, 0.6107], ["N", 0.5012, 0.3387, 0.6124], ["N", 0.6671, 0.6722, 0.6091], ["N", 0.834, 0.0025, 0.6102], ["N", 0.6658, 0.1678, 0.611], ["N", 0.835, 0.503, 0.6136], ["N", 0.9973, 0.8357, 0.6104], ["N", 0.0007, 0.3408, 0.6122], ["Ga", 0.1673, 0.6672, 0.5683], ["Ga", 0.3339, 0.0012, 0.5692], ["Ga", 0.1679, 0.1684, 0.5686], ["Ga", 0.3335, 0.5014, 0.5674], ["Ga", 0.4994, 0.8339, 0.5678], ["Ga", 0.5001, 0.3337, 0.5684], ["Ga", 0.667, 0.6675, 0.5668], ["Ga", 0.8331, 0.9998, 0.5673], ["Ga", 0.666, 0.1662, 0.5679], ["Ga", 0.834, 0.5002, 0.5689], ["Ga", 0.9993, 0.8332, 0.5675], ["Ga", 0.0004, 0.335, 0.5683], ["N", 0.0, 0.5, 0.5536], ["N", 0.1667, 0.8333, 0.5536], ["N", 0.0, 0.0, 0.5536], ["N", 0.1667, 0.3333, 0.5536], ["N", 0.3333, 0.6667, 0.5536], ["N", 0.3333, 0.1667, 0.5536], ["N", 0.5, 0.5, 0.5536], ["N", 0.6667, 0.8333, 0.5536], ["N", 0.5, 0.0, 0.5536], ["N", 0.6667, 0.3333, 0.5536], ["N", 0.8333, 0.6667, 0.5536], ["N", 0.8333, 0.1667, 0.5536], ["Ga", 0.0, 0.5, 0.51], ["Ga", 0.1667, 0.8333, 0.51], ["Ga", 0.0, 0.0, 0.51], ["Ga", 0.1667, 0.3333, 0.51], ["Ga", 0.3333, 0.6667, 0.51], ["Ga", 0.3333, 0.1667, 0.51], ["Ga", 0.5, 0.5, 0.51], ["Ga", 0.6667, 0.8333, 0.51], ["Ga", 0.5, 0.0, 0.51], ["Ga", 0.6667, 0.3333, 0.51], ["Ga", 0.8333, 0.6667, 0.51], ["Ga", 0.8333, 0.1667, 0.51], ["N", 0.1667, 0.6667, 0.4957], ["N", 0.3333, 1.0, 0.4957], ["N", 0.1667, 0.1667, 0.4957], ["N", 0.3333, 0.5, 0.4957], ["N", 0.5, 0.8333, 0.4957], ["N", 0.5, 0.3333, 0.4957], ["N", 0.6667, 0.6667, 0.4957], ["N", 0.8333, 1.0, 0.4957], ["N", 0.6667, 0.1667, 0.4957], ["N", 0.8333, 0.5, 0.4957], ["N", 0.0, 0.8333, 0.4957], ["N", 1.0, 0.3333, 0.4957], ["Ga", 0.1667, 0.6667, 0.4521], ["Ga", 0.3333, 1.0, 0.4521], ["Ga", 0.1667, 0.1667, 0.4521], ["Ga", 0.3333, 0.5, 0.4521], ["Ga", 0.5, 0.8333, 0.4521], ["Ga", 0.5, 0.3333, 0.4521], ["Ga", 0.6667, 0.6667, 0.4521], ["Ga", 0.8333, 1.0, 0.4521], ["Ga", 0.6667, 0.1667, 0.4521], ["Ga", 0.8333, 0.5, 0.4521], ["Ga", 0.0, 0.8333, 0.4521], ["Ga", 1.0, 0.3333, 0.4521], ["N", 0.0, 0.5, 0.4378], ["N", 0.1667, 0.8333, 0.4378], ["N", 0.0, 0.0, 0.4378], ["N", 0.1667, 0.3333, 0.4378], ["N", 0.3333, 0.6667, 0.4378], ["N", 0.3333, 0.1667, 0.4378], ["N", 0.5, 0.5, 0.4378], ["N", 0.6667, 0.8333, 0.4378], ["N", 0.5, 0.0, 0.4378], ["N", 0.6667, 0.3333, 0.4378], ["N", 0.8333, 0.6667, 0.4378], ["N", 0.8333, 0.1667, 0.4378], ["Ga", 0.0, 0.5, 0.3941], ["Ga", 0.1667, 0.8333, 0.3941], ["Ga", 0.0, 0.0, 0.3941], ["Ga", 0.1667, 0.3333, 0.3941], ["Ga", 0.3333, 0.6667, 0.3941], ["Ga", 0.3333, 0.1667, 0.3941], ["Ga", 0.5, 0.5, 0.3941], ["Ga", 0.6667, 0.8333, 0.3941], ["Ga", 0.5, 0.0, 0.3941], ["Ga", 0.6667, 0.3333, 0.3941], ["Ga", 0.8333, 0.6667, 0.3941], ["Ga", 0.8333, 0.1667, 0.3941], ["N", 0.1667, 0.6667, 0.3798], ["N", 0.3333, 1.0, 0.3798], ["N", 0.1667, 0.1667, 0.3798], ["N", 0.3333, 0.5, 0.3798], ["N", 0.5, 0.8333, 0.3798], ["N", 0.5, 0.3333, 0.3798], ["N", 0.6667, 0.6667, 0.3798], ["N", 0.8333, 1.0, 0.3798], ["N", 0.6667, 0.1667, 0.3798], ["N", 0.8333, 0.5, 0.3798], ["N", 0.0, 0.8333, 0.3798], ["N", 1.0, 0.3333, 0.3798], ["H", 0.3333, 1.0, 0.3571], ["H", 0.1667, 0.1667, 0.3571], ["H", 0.3333, 0.5, 0.3571], ["H", 0.5, 0.8333, 0.3571], ["H", 0.6667, 0.6667, 0.3571], ["H", 0.6667, 0.1667, 0.3571], ["H", 0.8333, 0.5, 0.3571], ["H", 0.0, 0.8333, 0.3571], ["H", 1.0, 0.3333, 0.3571], ["Ga", 0.9947, 0.4956, 0.9983], ["Ga", 0.1692, 0.8291, 0.0005], ["Ga", 0.0046, 0.9951, 0.0007], ["Ga", 0.1609, 0.3239, 0.0019], ["Ga", 0.3368, 0.6648, 0.0022], ["Ga", 0.335, 0.1642, 0.0023], ["Ga", 0.4977, 0.4935, 0.0012], ["Ga", 0.6676, 0.8329, 0.9992], ["Ga", 0.4965, 0.9878, 0.9978], ["Ga", 0.6639, 0.3288, 0.0005], ["Ga", 0.8348, 0.6627, 0.9997], ["Ga", 0.8353, 0.1597, 0.9988], ["N", 0.1653, 0.6596, 0.0136], ["N", 0.3357, 0.9961, 0.0143], ["N", 0.1668, 0.1626, 0.0156], ["N", 0.3292, 0.4929, 0.0148], ["N", 0.5024, 0.8297, 0.0157], ["N", 0.5004, 0.33, 0.0161], ["N", 0.6664, 0.6641, 0.0128], ["N", 0.837, 0.9952, 0.0141], ["N", 0.6654, 0.1588, 0.0117], ["N", 0.8312, 0.4953, 0.0148], ["N", 0.0016, 0.8275, 0.0147], ["N", 0.996, 0.3297, 0.0138], ["Ga", 0.1658, 0.6653, 0.0575], ["Ga", 0.3342, 0.9993, 0.0577], ["Ga", 0.1666, 0.1661, 0.0586], ["Ga", 0.3327, 0.499, 0.0582], ["Ga", 0.5009, 0.8337, 0.0583], ["Ga", 0.5004, 0.3331, 0.0587], ["Ga", 0.6671, 0.667, 0.0572], ["Ga", 0.8338, 0.9993, 0.0576], ["Ga", 0.6662, 0.1651, 0.0567], ["Ga", 0.8332, 0.4996, 0.0578], ["Ga", 0.0002, 0.8325, 0.0579], ["Ga", 0.9989, 0.3333, 0.0575], ["N", 0.0, 0.5, 0.0722], ["N", 0.1667, 0.8333, 0.0722], ["N", 0.0, 0.0, 0.0722], ["N", 0.1667, 0.3333, 0.0722], ["N", 0.3333, 0.6667, 0.0722], ["N", 0.3333, 0.1667, 0.0722], ["N", 0.5, 0.5, 0.0722], ["N", 0.6667, 0.8333, 0.0722], ["N", 0.5, 0.0, 0.0722], ["N", 0.6667, 0.3333, 0.0722], ["N", 0.8333, 0.6667, 0.0722], ["N", 0.8333, 0.1667, 0.0722], ["Ga", 0.0, 0.5, 0.1159], ["Ga", 0.1667, 0.8333, 0.1159], ["Ga", 0.0, 0.0, 0.1159], ["Ga", 0.1667, 0.3333, 0.1159], ["Ga", 0.3333, 0.6667, 0.1159], ["Ga", 0.3333, 0.1667, 0.1159], ["Ga", 0.5, 0.5, 0.1159], ["Ga", 0.6667, 0.8333, 0.1159], ["Ga", 0.5, 0.0, 0.1159], ["Ga", 0.6667, 0.3333, 0.1159], ["Ga", 0.8333, 0.6667, 0.1159], ["Ga", 0.8333, 0.1667, 0.1159], ["N", 0.1667, 0.6667, 0.1301], ["N", 0.3333, 1.0, 0.1301], ["N", 0.1667, 0.1667, 0.1301], ["N", 0.3333, 0.5, 0.1301], ["N", 0.5, 0.8333, 0.1301], ["N", 0.5, 0.3333, 0.1301], ["N", 0.6667, 0.6667, 0.1301], ["N", 0.8333, 1.0, 0.1301], ["N", 0.6667, 0.1667, 0.1301], ["N", 0.8333, 0.5, 0.1301], ["N", 0.0, 0.8333, 0.1301], ["N", 1.0, 0.3333, 0.1301], ["Ga", 0.1667, 0.6667, 0.1738], ["Ga", 0.3333, 1.0, 0.1738], ["Ga", 0.1667, 0.1667, 0.1738], ["Ga", 0.3333, 0.5, 0.1738], ["Ga", 0.5, 0.8333, 0.1738], ["Ga", 0.5, 0.3333, 0.1738], ["Ga", 0.6667, 0.6667, 0.1738], ["Ga", 0.8333, 1.0, 0.1738], ["Ga", 0.6667, 0.1667, 0.1738], ["Ga", 0.8333, 0.5, 0.1738], ["Ga", 0.0, 0.8333, 0.1738], ["Ga", 1.0, 0.3333, 0.1738], ["N", 0.0, 0.5, 0.1881], ["N", 0.1667, 0.8333, 0.1881], ["N", 0.0, 0.0, 0.1881], ["N", 0.1667, 0.3333, 0.1881], ["N", 0.3333, 0.6667, 0.1881], ["N", 0.3333, 0.1667, 0.1881], ["N", 0.5, 0.5, 0.1881], ["N", 0.6667, 0.8333, 0.1881], ["N", 0.5, 0.0, 0.1881], ["N", 0.6667, 0.3333, 0.1881], ["N", 0.8333, 0.6667, 0.1881], ["N", 0.8333, 0.1667, 0.1881], ["Ga", 0.0, 0.5, 0.2317], ["Ga", 0.1667, 0.8333, 0.2317], ["Ga", 0.0, 0.0, 0.2317], ["Ga", 0.1667, 0.3333, 0.2317], ["Ga", 0.3333, 0.6667, 0.2317], ["Ga", 0.3333, 0.1667, 0.2317], ["Ga", 0.5, 0.5, 0.2317], ["Ga", 0.6667, 0.8333, 0.2317], ["Ga", 0.5, 0.0, 0.2317], ["Ga", 0.6667, 0.3333, 0.2317], ["Ga", 0.8333, 0.6667, 0.2317], ["Ga", 0.8333, 0.1667, 0.2317], ["N", 0.1667, 0.6667, 0.246], ["N", 0.3333, 1.0, 0.246], ["N", 0.1667, 0.1667, 0.246], ["N", 0.3333, 0.5, 0.246], ["N", 0.5, 0.8333, 0.246], ["N", 0.5, 0.3333, 0.246], ["N", 0.6667, 0.6667, 0.246], ["N", 0.8333, 1.0, 0.246], ["N", 0.6667, 0.1667, 0.246], ["N", 0.8333, 0.5, 0.246], ["N", 0.0, 0.8333, 0.246], ["N", 1.0, 0.3333, 0.246], ["H", 0.3333, 1.0, 0.2688], ["H", 0.1667, 0.1667, 0.2688], ["H", 0.3333, 0.5, 0.2688], ["H", 0.5, 0.8333, 0.2688], ["H", 0.6667, 0.6667, 0.2688], ["H", 0.6667, 0.1667, 0.2688], ["H", 0.8333, 0.5, 0.2688], ["H", 0.0, 0.8333, 0.2688], ["H", 1.0, 0.3333, 0.2688], ["Be", 0.8077, 0.6688, 0.6975], ["O", 0.6899, 0.687, 0.713], ["O", 0.5056, 0.5406, 0.6637], ["Be", 0.8783, 0.0487, 0.678], ["O", 0.4988, 0.7481, 0.9099], ["O", 0.6679, 0.1804, 0.8211], ["O", 0.4839, 0.5425, 0.8035], ["Be", 0.9933, 0.7631, 0.7381], ["Be", 0.3113, 0.5645, 0.7433], ["Be", 0.7195, 0.447, 0.7644], ["O", 0.16, 0.9963, 0.709], ["Be", 0.278, 0.3324, 0.7521], ["O", 0.6494, 0.3591, 0.9604], ["Be", 0.0674, 0.928, 0.6798], ["O", 0.6401, 0.815, 0.6645], ["Be", 0.7524, 0.0004, 0.9418], ["O", 0.7381, 0.0031, 0.9068], ["Be", 0.4743, 0.4021, 0.7945], ["Be", 0.3984, 0.8207, 0.7879], ["O", 0.6862, 0.7793, 0.7799], ["Be", 0.6491, 0.2954, 0.8081], ["Be", 0.0863, 0.4138, 0.7366], ["O", 0.3219, 0.9741, 0.8585], ["Be", 0.578, 0.529, 0.7301], ["Be", 0.416, 0.6204, 0.8886], ["Be", 0.3957, 0.5988, 0.8197], ["O", 0.8587, 0.1383, 0.958], ["Be", 0.3273, 0.8823, 0.9428], ["O", 0.7931, 0.4094, 0.7928], ["O", 0.5303, 0.9911, 0.6687], ["O", 0.0525, 0.5582, 0.6689], ["O", 0.1911, 0.0363, 0.9149], ["O", 0.3714, 0.4679, 0.8999], ["Be", 0.3147, 0.9863, 0.8247], ["O", 0.0675, 0.4124, 0.8618], ["Be", 0.6462, 0.6809, 0.6747], ["Be", 0.6816, 0.1521, 0.6763], ["O", 0.9964, 0.3074, 0.8081], ["Be", 0.8908, 0.1393, 0.7336], ["O", 0.1455, 0.4961, 0.9182], ["Zr", 0.8594, 0.5888, 0.8798], ["Be", 0.8695, 0.8379, 0.8707], ["Be", 0.6392, 0.3107, 0.9171], ["O", 0.5934, 0.1615, 0.9031], ["O", 0.5523, 0.3515, 0.8148], ["O", 0.8182, 0.1414, 0.6643], ["O", 0.2363, 0.254, 0.7207], ["Be", 0.1287, 0.3575, 0.834], ["Be", 0.2911, 0.1439, 0.7846], ["O", 0.4594, 0.4545, 0.961], ["Be", 0.2552, 0.1547, 0.7001], ["Be", 0.8105, 0.4928, 0.9483], ["Be", 0.0959, 0.0004, 0.7406], ["O", 0.4558, 0.639, 0.8555], ["Be", 0.2571, 0.9423, 0.7336], ["O", 0.5378, 0.852, 0.713], ["O", 0.2246, 0.516, 0.8184], ["O", 0.6355, 0.278, 0.6662], ["Be", 0.4672, 0.4008, 0.8891], ["O", 0.4942, 0.3161, 0.9154], ["Zr", 0.3522, 0.4338, 0.694], ["Be", 0.8858, 0.1103, 0.8862], ["Be", 0.2965, 0.2169, 0.8397], ["O", 0.1855, 0.8278, 0.9593], ["Be", 0.4419, 0.8511, 0.7403], ["Zr", 0.3081, 0.483, 0.9402], ["Be", 0.5038, 0.8017, 0.9451], ["O", 0.139, 0.784, 0.7478], ["Be", 0.0762, 0.3767, 0.8946], ["Be", 0.4414, 0.7835, 0.8483], ["Be", 0.1245, 0.4372, 0.7893], ["O", 0.3718, 0.6635, 0.9615], ["O", 0.9889, 0.0007, 0.6657], ["Zr", 0.8703, 0.3444, 0.8366], ["O", 0.8349, 0.0592, 0.7624], ["O", 0.0018, 0.2264, 0.9069], ["O", 0.9551, 0.8745, 0.7509], ["O", 0.637, 0.5219, 0.7632], ["O", 0.7787, 0.4509, 0.9141], ["O", 0.1434, 0.3093, 0.9597], ["O", 0.7069, 0.8031, 0.8649], ["Be", 0.1982, 0.0922, 0.9464], ["O", 0.433, 0.538, 0.7336], ["Be", 0.9998, 0.2266, 0.9415], ["O", 0.6697, 0.1508, 0.7113], ["O", 0.3094, 0.889, 0.7984], ["O", 0.5295, 0.4008, 0.708], ["O", 0.3548, 0.2182, 0.6719], ["O", 0.3208, 0.7049, 0.7575], ["O", 0.6607, 0.862, 0.9587], ["Be", 0.5283, 0.3054, 0.6839], ["O", 0.412, 0.2714, 0.8643], ["O", 0.8611, 0.6613, 0.9589], ["O", 0.8575, 0.0206, 0.7111], ["Be", 0.1653, 0.6632, 0.7555], ["O", 0.0359, 0.8035, 0.7991], ["O", 0.1065, 0.824, 0.6652], ["O", 0.7991, 0.1653, 0.8647], ["O", 0.168, 0.2395, 0.8393], ["O", 0.195, 0.4034, 0.665], ["O", 0.2179, 0.0218, 0.762], ["O", 0.734, 0.9825, 0.8175], ["O", 0.9282, 0.0141, 0.8615], ["Be", 0.6712, 0.0613, 0.8387], ["O", 0.4679, 0.9305, 0.9582], ["Be", 0.7836, 0.9316, 0.8442], ["Zr", 0.0195, 0.8201, 0.933], ["O", 0.7912, 0.4089, 0.7401], ["Be", 0.1555, 0.5822, 0.8465], ["Be", 0.8945, 0.4303, 0.7662], ["Be", 0.6636, 0.0841, 0.8886], ["Be", 0.7905, 0.2853, 0.7242], ["Be", 0.2992, 0.8442, 0.8774], ["O", 0.1957, 0.4083, 0.7611], ["Zr", 0.3824, 0.1025, 0.8952], ["Be", 0.6099, 0.8586, 0.7956], ["O", 0.2848, 0.1045, 0.8171], ["Be", 0.5987, 0.6466, 0.8589], ["O", 0.566, 0.9385, 0.8637], ["O", 0.4619, 0.7706, 0.8131], ["O", 0.2823, 0.717, 0.8608], ["Be", 0.9717, 0.8916, 0.7873], ["O", 0.3442, 0.1798, 0.9612], ["Be", 0.8667, 0.0574, 0.7948], ["Zr", 0.7055, 0.872, 0.7386], ["O", 0.7824, 0.6692, 0.6644], ["O", 0.5529, 0.9052, 0.7673], ["Be", 0.0508, 0.5535, 0.9293], ["Be", 0.0357, 0.6802, 0.6818], ["O", 0.3305, 0.8991, 0.9093], ["O", 0.3536, 0.2938, 0.775], ["O", 0.9566, 0.4882, 0.9578], ["O", 0.937, 0.2928, 0.7292], ["Be", 0.5062, 0.8231, 0.6775], ["O", 0.7407, 0.4056, 0.8554], ["O", 0.8806, 0.7798, 0.9014], ["Be", 0.6222, 0.8621, 0.8892], ["O", 0.8958, 0.7427, 0.8478], ["Be", 0.193, 0.5524, 0.6795], ["O", 0.0314, 0.6605, 0.9093], ["Be", 0.9869, 0.7114, 0.8269], ["Be", 0.1775, 0.8699, 0.7812], ["Be", 0.6091, 0.6224, 0.7831], ["O", 0.9448, 0.6866, 0.7086], ["Be", 0.587, 0.3904, 0.8489], ["O", 0.9789, 0.0173, 0.8044], ["Be", 0.5279, 0.0102, 0.7067], ["O", 0.206, 0.5196, 0.7138], ["Be", 0.486, 0.3298, 0.9505], ["O", 0.3472, 0.6899, 0.6676], ["O", 0.6092, 0.5217, 0.87], ["Be", 0.0397, 0.0912, 0.8351], ["O", 0.395, 0.9565, 0.7263], ["O", 0.0488, 0.9941, 0.9607], ["O", 0.0073, 0.5875, 0.8406], ["O", 0.0546, 0.5151, 0.7658]]}, "definitions": "The barrier for holes is the channel's valence edge less the insulator's, and that for electrons is the insulator's conduction edge less the channel's. By our own rule, the glass's valence edge passes over one filled level for every 20 anions, which in oxides usually puts it 0.2 to 0.7 eV under the highest, and with nitrogen can put it further. Its conduction edge passes over up to as many empty levels that are spread over fewer than ten atoms.", "run_times": ["r²SCAN and HSE06 on the channel's crystal (4 atoms): 11 s on 16 vCPUs (Intel Xeon).", "melt, quench and vibrations of the glass with PET-MAD, 6 runs (141 atoms): 2,813 to 4,764 s each on 4 vCPUs (AMD EPYC).", "r²SCAN relaxation of the glass in the DFT code, 6 runs (141 atoms): 96 to 371 s each on 16 vCPUs (AMD EPYC, Intel Xeon).", "levels of the glass in the DFT code, once with HSE06 and twice with dielectric-dependent PBE0, 6 runs (141 atoms): 132 to 295 s each on 16 vCPUs (AMD EPYC, Intel Xeon).", "melt and quench of the insulator on the channel with PET-MAD, 10 runs (324 atoms): 792 to 4,879 s each on 16 vCPUs (AMD EPYC, Intel Xeon).", "r²SCAN relaxation of the stack in the DFT code, 10 runs (414 atoms): 320 to 986 s each on 16 vCPUs (AMD EPYC, Intel Xeon)."]}